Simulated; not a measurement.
{"formula": "Zr4Co2In5", "space_group": "P2/m", "property": "orbital make-up of the electronic states", "method": {"name": "r²SCAN, with Löwdin's projections of the states", "program": "our DFT code", "known_error": "In our tests on 61 crystals, our DFT code and VASP agreed within 0.05 eV on a centre and 1 point on a share nine times in ten, but another choice of orbitals often changes a share by 10 to 60% of itself, and typically moves a centre by 0.1 eV, or by 0.3 for an early metal's d and 0.7 for a metal's p."}, "notes": ["Our DFT code projects the states on free atoms' orbitals, made orthogonal by Löwdin's method, and our own script averages over energy, so counts and shares are approximate.", "A shell's centre is the mean energy of the middle 80% of its filled states, over all its element's atoms, and its marks are the means around their 10% and 90% points. Its count includes its share of the bonds, so a formally empty shell has one too.", "Energies are from the Fermi level, and states are counted down to −12 eV, or −17 for Zr 4d, In 5s and In 5p. A shell may have gaps between its marks, so its centre is a mean and needn't be a level. Weight in a distant band can pull a mark far out, and the centre too.", "Densities of states are of both spins, and are converged to about 5%, except beside narrow peaks and in dips. Those at the Fermi level are averaged over about 0.1 eV, so beside a steep edge they take in its tail.", "The rest of the states lies in shells that aren't named, such as most elements' outer s, or in no orbital, as between the atoms. Most metals' empty p shells aren't projected on, so their neighbours' counts and shares take in part of that weight.", "These states are calculated without spin–orbit coupling, which would split In 5p.", "The remaining notes are on the crystal's structure and ground state.", "r²SCAN can give a metal moments that are too large, or that the real one lacks, and can choose the wrong order."], "structure": {"cell": {"a": 7.512, "b": 3.269, "c": 9.125, "beta": 94.74}, "sites": [["Zr", "2m", 0.2963, 0, 0.561], ["Zr", "2m", 0.3179, 0, 0.154], ["Co", "2n", 0.4258, 0.5, 0.3661], ["In", "1b", 0, 0.5, 0], ["In", "2n", 0.0417, 0.5, 0.3307], ["In", "2n", 0.3401, 0.5, 0.8568]], "relaxed_in": "r²SCAN", "starting_structure": "a calculated one from the Materials Project"}, "values": {"filled_shells": {"Zr 4d": {"electrons_per_atom": 3.1, "centre_eV": -2.07, "lower_mark_eV": -4.8, "upper_mark_eV": -0.4}, "Co 3d": {"electrons_per_atom": 7.8, "centre_eV": -2.2, "lower_mark_eV": -3.4, "upper_mark_eV": -1.0}, "In 5s": {"electrons_per_atom": 1.1, "centre_eV": -5.9, "lower_mark_eV": -8.4, "upper_mark_eV": -2.4}, "In 5p": {"electrons_per_atom": 2.2, "centre_eV": -2.83, "lower_mark_eV": -6.7, "upper_mark_eV": -0.6}}, "states_at_the_fermi_level_per_eV_per_atom": 0.34, "mean_states_per_eV_per_atom_in_ranges_from_the_fermi_level": {"−1.5 to 0 eV": 0.76, "−0.3 to 0 eV": 0.54, "0 to 0.3 eV": 0.34, "0 to 1.5 eV": 0.53}, "shares_at_the_fermi_level_percent": {"Zr 4d": 53, "In 5p": 24, "Co 3d": 15, "In 5s": 2, "the rest": 6}, "states_at_the_fermi_level_per_eV_per_atom_of_its_element": {"Zr 4d": 0.49, "Co 3d": 0.27, "In 5s": 0.015, "In 5p": 0.18}}, "ground_state": {"method": "r²SCAN", "program": "our DFT code", "energy_above_hull_meV_per_atom": 0, "magnetic_order": "antiferromagnetic"}, "notes_on_the_results": {"notes": ["Within 1.5 eV of the Fermi level the density of states, per eV and atom and averaged over about 0.1 eV, is highest (1.10) at the lower end of that range. Within 1.5 eV of the Fermi level it is lowest (0.33) at +0.10 eV."]}, "run_times": {"this_property": ["Our DFT code, r²SCAN single point with density of states (22 atoms, 132 k-points, 720-point k-mesh for the density of states, spin-polarised): 5.7 min on 16 vCPUs (AMD EPYC)."]}}